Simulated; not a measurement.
{"formula": "CuTe", "space_group": "Pmmn", "property": "sound speeds, the Debye temperature, and rough estimates of the thermal conductivity", "method": {"name": "Christoffel's equation for sound, starting from the crystal as relaxed in OFR2", "program": "VASP 6.6.1", "run_in": "OFR2", "by_quantity": ["Debye temperature, longitudinal speed of sound, transverse speed of sound: OFR2, from the elastic constants"], "in_general": "The elastic constants, from strained cells in the ground state's own method, give the speeds and the Debye temperature. Cahill's model gives the conductivity of a glass, and Slack's formula a rough one for the crystal, with no scattering calculated and the anharmonicity guessed from Poisson's ratio. In our test on 51 measured crystals, with r²SCAN's elastic constants, Slack's was typically off by a factor of 2.6, either way. The ground state's own program gives the stresses. Our own scripts fit the elastic constants to them, and apply the published formulas.", "caveats": ["OFR2 has no long-range dispersion forces, so any speed that rests on contacts between neutral layers, chains or molecules is unsure."]}, "notes": ["OFR2 has no long-range dispersion forces, so any speed that rests on contacts between neutral layers, chains or molecules is unsure."], "values": {"longitudinal_sound_speed_of_a_polycrystal_in_km/s": 2.31, "shear_sound_speed_of_a_polycrystal_in_km/s": 1.32, "Debye_mean_of_the_sound_speeds_in_km/s": 1.39, "highest_sound_speed_in_any_direction_in_km/s": 3.48, "lowest_sound_speed_in_any_direction_in_km/s": 0.96, "acoustic_impedance_of_a_polycrystal_in_MRayl": 16.0, "Debye_temperature_from_the_elastic_constants_in_K": 145, "least_lattice_thermal_conductivity_at_300_K_by_Cahill's_model_in_W/(m_K)": 0.34, "lattice_thermal_conductivity_at_300_K_by_Slack's_formula_in_W/(m_K)": null}, "structure": {"origin_choice": 2, "cell": {"a": 3.304, "b": 3.925, "c": 7.093}, "sites": [["Cu", "2a", 0.25, 0.25, 0.0295], ["Te", "2b", 0.25, 0.75, 0.2648]], "relaxed_in": "OFR2", "starting_structure": "a measured one from the Crystallography Open Database"}, "notes_on_the_results": {"notes": ["Sound, from the elastic constants by VASP's OFR2: in a polycrystal 2.31 km/s lengthwise and 1.32 in shear, from a bulk modulus of 20.8 GPa, a shear modulus of 12.1 GPa and a density of 6.90 g/cm³. Its acoustic impedance is 16.0 MRayl.", "The three waves' speeds in km/s are 1.99, 1.83 and 1.09 along a; 3.48, 1.83 and 1.29 along b; 1.68, 1.29 and 1.09 along c. Over all directions they range from 0.96 to 3.48.", "Debye temperature: 145 K, from a mean speed of 1.39 km/s, which is over the single crystal's directions and weights the slowest waves most.", "Cahill's model gives 0.34 W/(m K) at 300 K for the conductivity that its lattice would have as a glass, which is roughly the least that it could have.", "In OFR2 it is a metal, whose electrons carry and scatter heat, so Slack's estimate is left out."]}, "run_times": {"this_calculation": ["The learned potential PET-OMat, finite-difference Hessian to precondition DFT's relaxation, 6 runs (4 atoms): 9 to 10 s each on 4 vCPUs, summing to 58 s.", "VASP, OFR2 relaxation in a fixed cell for the elastic constants, 6 runs (4 atoms, 4,598 k-points): from 8.7 min (4 steps) to 29 min (3 steps) on 32 vCPUs, summing to 99 min.", "Together these used 53 vCPU-hours."]}}